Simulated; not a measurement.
{"formula": "AgAlTeS", "space_group": "Cc", "property": "band gap under pressure", "method": {"name": "r²SCAN+rVV10, from cells of slightly less and more volume with the shape and atoms relaxed, at 0 K", "program": "dft", "known_error": "In our tests of r²SCAN on nine mostly stiff crystals without moments, the gap's dE/d ln V was on average 1.0 eV from the measured one and its dE/dP 7 meV per GPa, though a soft crystal's error per GPa can be many times that."}, "notes": ["The slopes leave out spin–orbit coupling, which can change them.", "The remaining notes are on the crystal's structure and ground state.", "r²SCAN+rVV10 puts Cu's and Ag's filled d levels too high, so such a compound's gap is typically 0.6 to 1.1 eV too narrow, and can close."], "structure": {"cell": {"a": 8.503, "b": 8.535, "c": 6.848, "beta": 125.71}, "sites": [["Ag", "4a", 0, 0.1505, 0], ["Al", "4a", 0.0387, 0.3913, 0.498], ["Te", "4a", 0.1625, 0.1333, 0.746], ["S", "4a", 0.1348, 0.3997, 0.2505]], "relaxed_in": "r²SCAN+rVV10", "starting_structure": "a calculated one from the Open Quantum Materials Database"}, "values": {"gap_slope_with_pressure_meV_per_GPa": 62.8, "gap_slope_with_log_volume_eV": -3.68, "least_direct_gap_slope_with_log_volume_eV": -3.68, "hydrostatic_bulk_modulus_GPa": 58.7}, "ground_state": {"method": "r²SCAN+rVV10", "program": "dft", "energy_above_hull_meV_per_atom": 61, "band_gap_eV": 1.94, "band_gap_with_spin_orbit_eV": 1.9, "magnetic_order": "none"}, "notes_on_the_results": {"notes": ["With 2% less and more volume (steps of 0.02 in ln V), and the shape and atoms relaxed, the pressure changes by +1.23 and −1.12 GPa, which is a bulk modulus of 58.7 GPa. Each 1% of volume changes a by 0.34%, b by 0.29% and c by 0.32%, and the angles too.", "The r²SCAN+rVV10 gap changes by +76 meV when squeezed and by −72 meV when stretched, so dE/d ln V is −3.68 eV and dE/dP is 62.8 meV per GPa.", "The gap stays direct, so the least direct gap has nearly the same slope."]}, "run_times": {"this_property": ["r²SCAN+rVV10 relaxation in a fixed cell, 9 runs (8 atoms, 200 k-points): from 14 s (3 steps) to 27 s (5 steps) on 16 vCPUs (AMD EPYC), summing to 3.0 min.", "r²SCAN+rVV10 single point with band energies, 3 runs (8 atoms, 48 k-points, bands at 59 k-points): 16 to 21 s each on 4 vCPUs (AMD EPYC), summing to 53 s.", "Together these used 51 vCPU-minutes."]}}